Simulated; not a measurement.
{"formula": "Ni6Sn2Si", "space_group": "P-62m", "property": "relaxed structure and formation energy", "method": {"name": "r²SCAN", "program": "dft", "known_error": "On alloys and other crystals with few anions or none in our tests, it missed measured formation enthalpies by 0.05 eV per atom and volumes by 1.5% on average. Its competing phases and elements may have used any of our builds. Put on one zero, their energies agreed within 0.13 meV per atom in nine of ten, but about one magnetic run in fifty ended in another state."}, "notes": ["A learned potential took the relaxation's first steps, and DFT finished it. No distortion of lower symmetry was looked for, except any that an order of spins or orbitals brings, so the crystal may be unstable against one.", "The values with spin–orbit coupling rest on a further run, with no atom moved. All the others leave it out.", "The hull is built from a list of measured and predicted phases of these elements, in the same method. Most of those were relaxed by a learned potential and then loosely by DFT, which in a few left the potential's cell as it was.", "In our tests the cohesive energies of 22 transition metals missed by 0.4 eV per atom on average, and a compound carries its elements' errors in proportion.", "The states at the Fermi level are averaged over about 0.1 eV.", "A label such as Ni1 counts that element's sites, in the structure's order.", "The formation energy is relative to ferromagnetic fcc Ni, grey Sn and diamond Si.", "Our list of phases has no other structure of this formula, so none was compared.", "r²SCAN puts grey tin, the reference for Sn, about 0.1 eV per atom too far below white tin, the metal (against the real difference in Mehl et al., arXiv:2010.07168). So a metal's formation energy can be about 0.1 eV too high for each Sn atom, as our fit to measured intermetallics also finds, with a wide scatter. That changes its energy above the hull only where elemental Sn is a competing phase."], "structure": {"cell": {"a": 6.484, "c": 3.251}, "sites": [["Ni", "3f", 0.2393, 0, 0], ["Ni", "3g", 0.6389, 0, 0.5], ["Sn", "2c", "1/3", "2/3", 0], ["Si", "1b", 0, 0, 0.5]], "relaxed_in": "r²SCAN", "before_relaxation": {"source": "a calculated one from the Open Quantum Materials Database", "space_group": "P-62m", "cell": {"a": 6.655, "c": 3.119}, "sites": [["Ni", "3f", 0.2482, 0, 0], ["Ni", "3g", 0.6414, 0, 0.5], ["Sn", "2c", "1/3", "2/3", 0], ["Si", "1b", 0, 0, 0.5]]}}, "values": {"formation_energy_eV_per_atom": -0.228, "energy_above_hull_meV_per_atom": 86, "cohesive_energy_eV_per_atom": 4.57, "band_gap_eV": 0.0, "states_at_fermi_level_per_eV_per_atom": 0.26, "unenhanced_sommerfeld_coefficient_mJ_per_K2_per_mol_of_atoms": 0.61, "density_g_per_cm3": 8.67, "volume_Å3_per_atom": 13.15, "magnetic_order": "none", "formation_energy_with_spin_orbit_eV_per_atom": -0.227, "band_gap_with_spin_orbit_eV": 0.0, "states_at_fermi_level_with_spin_orbit_per_eV_per_atom": 0.26, "dimensions_of_bonding": 3, "is_polar": false, "nearest_neighbours_Å": {"Ni–Si": 2.25, "Ni–Sn": 2.52}, "neighbours": {"Ni1": "2 Si at 2.25 Å (93° apart), 2 Sn at 2.52 Å and 6 Ni (4 at 2.63 and 2 at 2.69 Å)", "Ni2": "1 Si at 2.34 Å, 4 Ni at 2.63 Å and 4 Sn at 2.64 Å", "Sn": "9 Ni (3 at 2.52 and 6 at 2.64 Å)", "Si": "9 Ni (6 at 2.25 and 3 at 2.34 Å) [tricapped trigonal prism]"}, "shortest_distances_of_other_pairs_Å": {"Sn–Sn": 3.25, "Si–Si": 3.25}, "lowest_mixture_of_other_formulas": [{"formula": "Ni3Sn2", "space_group": "Pnma", "share_of_atoms": 0.556, "formation_energy_eV_per_atom": -0.215, "structure_is_from": "the Materials Project"}, {"formula": "Ni3Si", "space_group": "Pm-3m", "share_of_atoms": 0.444, "formation_energy_eV_per_atom": -0.437, "structure_is_from": "the Materials Project"}], "energy_above_that_mixture_meV_per_atom": 86}, "notes_on_the_results": {"notes": ["No lower state came from starting with parallel spins.", "Its electrons could fill whole bands, but these overlap the next by at least 1.00 eV."]}, "run_times": {"relaxation_and_ground_state": ["The learned potential PET-OMat, first guess at the structure, which DFT may not use (9 atoms): 14 s on 4 vCPUs (AMD EPYC).", "r²SCAN single point, 5 runs (9 atoms): from 13 s (396 k-points, light settings) to 23 s (960 k-points) on 4 vCPUs (AMD EPYC), summing to 91 s.", "r²SCAN relaxation (9 atoms, 396 k-points, 6 steps): 25 s on 4 vCPUs (AMD EPYC).", "r²SCAN single point with band energies (9 atoms, 432 k-points, bands at 162 k-points): 40 s on 4 vCPUs (AMD EPYC).", "r²SCAN single point with density of states (9 atoms, 225 k-points, 1,800-point k-mesh for the density of states): 27 s on 4 vCPUs (AMD EPYC).", "r²SCAN+SOC single point with density of states (9 atoms, 225 k-points, 1,800-point k-mesh for the density of states): 24 s on 16 vCPUs (AMD EPYC).", "Together these used 20 vCPU-minutes."]}}